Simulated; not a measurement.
{"property": "adsorption energy", "adsorbate": "N2O", "adsorbate_name": "nitrous oxide", "adsorbate_formula": "N2O", "surface": "bare β-Ga₂O₃(010)", "series": ["Adsorption of oxidants on bare β-Ga₂O₃(010), changing the oxidant", "Adsorption of N2O on bare oxides, changing the oxide", "Adsorption of N2O on β-Ga₂O₃(010), changing how the surface is ended"], "definition": "The energy of the slab with one adsorbate, less those of the relaxed clean slab and the free adsorbate, so that a negative one means binding. It has no zero-point, thermal or spin–orbit term.", "method": "Plane-wave PAW DFT, with a dipole correction and Gaussian smearing of 0.01 eV, extrapolated to none. r²SCAN+rVV10 relaxed the slabs at a cutoff of 570 eV with the Γ point. rev-vdW-DF2, RPBE-D3, HSE06-D3 and ωB97M-V are self-consistent single points on those structures, at 510 eV (570 for ωB97M-V). D3 is the dftd3 library's, with zero damping for RPBE and Becke–Johnson damping for HSE06. The free adsorbate is in a box, at Γ. The DFT code's cutoffs are the middle of a smooth edge, and its single points have its search for lower electronic states. The slab's runs have no spin, and that with the adsorbate was tested for a magnetic state.", "slab": "The slab was cut from the bulk crystal, with 6 planes, of which the lowest 2 are held. Its back is bare and relaxed. Its cell has 48 Ga and 72 O, and one adsorbate on one side, which is 0.73 per nm².", "search": "The learned potential PET-MAD with D3 proposed poses from 80 starts and 24 further moves. DFT took a few steps in 10 trials, and went on to relax 5. The search was for the whole molecule, and didn't look for its reactions, whose products may lie much lower. Starts were put in contact, so a barrier may lie between the gas and a structure here.", "known_errors": "Against 25 measured energies of small molecules on bare MgO, TiO₂ and ZnO, r²SCAN+rVV10 passed our check. It missed them by 0.12 eV on average (20% of their mean), always binding too strongly, and changes between like cases by 0.08 eV (23%). The other methods' errors in the energies were 9% in rev-vdW-DF2, 17% in RPBE-D3, 24% in HSE06-D3 and 19% in ωB97M-V. In 76 adsorptions of molecules on silicon and, less often, its oxide and nitride, mostly weak ones, the mean differences from our values corrected to CCSD(T) were 8% (0.05 eV) for r²SCAN+rVV10, 10% for rev-vdW-DF2, 12% for ωB97M-V, 15% for RPBE-D3 and 17% for HSE06-D3. In 70 random cases, two searches that were at least as thorough as this one differed by over 0.05 eV in five (by up to 1.2 eV, or about 50%), and in a sixth only one of them found a minimum with the molecule whole. So a lower structure is missed in a few per cent or more. In 25 cases, 1.3 to 2 times the area moved the energy by 0.02 eV on average (1%), and 0.19 at most. In 27 cases on nine crystalline faces, a slab half as thick again moved it by 0.01 eV on average (1%) and 0.08 at most, but on rutile TiO₂(110) the thickness moved it by up to 0.3 eV (12%).", "notes": ["The energies here count from a higher, metastable form."], "adsorption_energy_eV": {"r²SCAN+rVV10": -0.7, "rev-vdW-DF2": -0.52, "RPBE-D3": -0.4, "HSE06-D3": -0.6, "ωB97M-V": -0.62}, "agreement": "The 5 functionals agree on the sign. They span 0.30 eV, or 43% of r²SCAN+rVV10's value.", "log10_of_the_desorption_rate_per_s": {"about": "Only an estimate, which takes the binding energy for the barrier. Its prefactor of 1e16 per second is assumed, and could be off by two or three powers of ten. Each 0.1 eV of error in the energy is about another, and r²SCAN+rVV10 mostly binds too strongly, so the true rate is probably higher, and may lie outside the range. A reaction may come first.", "150 °C": {"r²SCAN+rVV10": 8, "range_over_the_functionals": [8, 11]}, "300 °C": {"r²SCAN+rVV10": 10, "range_over_the_functionals": [10, 12]}}, "in_r²SCAN+rVV10": {"geometry": {"about": "A bond here is a distance within 0.4 Å of the sum of two covalent radii, or 0.3 Å with H.", "binding": "1 of its N is bonded to 1 Ga of the surface.", "bonds_to_the_surface": {"adsorbate N (which had bonds to 1 N) to surface Ga (which had bonds to 3 O)": {"ang": [2.17], "bond_index_ICOBI": [0.35]}}, "height_of_its_lowest_N_over_the_outermost_O_ang": 1.57, "its_most_changed_bonds_free_and_adsorbed_ang": {"N–O": [[1.179, 1.158]], "N–N": [[1.126, 1.128]]}, "largest_move_in_the_slab_but_for_H_ang": {"Ga": 0.24}, "shortest_distance_to_its_periodic_images_ang": 10.3}, "parts_of_the_energy_eV": {"straining_the_slab": 0.13, "straining_the_adsorbate": 0.03, "joining_the_two_in_those_shapes": -0.86}, "rVV10's_term_within_the_whole_eV": -0.17, "bader_charges_e": {"net_on_the_adsorbate's_atoms": 0.04, "at_its_closest_bonds_before_and_after": {"adsorbate N (which had bonds to 1 N)": [0.19, 0.03], "surface Ga (which had bonds to 3 O)": [1.85, 1.91]}}, "dipole_of_the_free_adsorbate_debye": 0.12, "shift_of_the_vacuum_level_on_adsorption_eV": -0.42, "vibrations": {"about": "Harmonic and unscaled. The slab is fixed but for atoms bonded to the adsorbate (unless 6.5 or more times as heavy as their partner), so some modes are partly the slab's. The zero-point change is with all of it fixed. The adsorbed list has only modes with over 12% of their kinetic energy on the adsorbate. Modes against the surface are rough, and those under 100 cm⁻¹ aren't listed.", "free_per_cm": [2343, 1338, 617, 616], "adsorbed_per_cm": [2400, 1415, 604, 590, 209, 165, 136, 117], "change_of_zero_point_energy_on_adsorption_eV": 0.04}, "other_relaxed_structures": [{"binding": "Its O is bonded to 1 Ga of the surface.", "closest_bonds": ["adsorbate O (which had bonds to 1 N) to surface Ga (which had bonds to 3 O), 2.19 Å"], "energy_from_the_same_zero_eV": -0.63}, {"binding": "Its O is near enough to the surface's Ga for a long or partial bond.", "closest_bonds": ["adsorbate O (which had bonds to 1 N) to surface Ga (which had bonds to 3 O), 2.34 Å"], "energy_from_the_same_zero_eV": -0.55}], "structure": {"about": "In Å, from the slab's nearest atom, with z along the outward normal.", "cell_ang": [[11.595, 0.0, 0.0], [-2.913, 11.854, 0.0], [0.0, 0.0, 25.0]], "adsorbate": ["N -0.36 -1.22 1.76", "N -0.11 -2.17 2.30", "O 0.12 -3.13 2.92"], "nearest_atoms_of_the_slab": ["Ga 0.00 0.00 0.00", "O 1.26 -3.22 0.20", "O -1.39 -3.60 0.22", "O -1.50 1.00 0.12", "O 1.60 0.65 0.21", "O -0.11 -1.24 -1.36", "Ga -2.93 -2.77 -0.19", "Ga 0.14 -3.16 -1.29", "Ga 2.88 -2.75 -0.20", "O -2.78 -1.37 -1.36"]}}, "orbital_levels_from_the_vacuum_eV": {"about": "A thin slab's edges differ from a thick crystal's, and may be those of either face. An empty level within 1.2 eV of the vacuum is left out.", "r²SCAN+rVV10": {"clean_slab_over_the_whole_zone": {"highest_filled": -6.41, "lowest_empty": -4.49}, "free_adsorbate": {"highest_filled": -8.64, "lowest_empty": -1.22}, "with_the_adsorbate_on_the_mesh": {"highest_filled": -6.0, "lowest_empty": -4.05, "shares_of_those_on_the_adsorbate": [0.0, 0.01]}}, "HSE06": {"clean_slab_over_the_whole_zone": {"highest_filled": -7.19, "lowest_empty": -4.08}, "free_adsorbate": {"highest_filled": -9.42}, "with_the_adsorbate_on_the_mesh": {"highest_filled": -6.8, "lowest_empty": -3.67, "shares_of_those_on_the_adsorbate": [0.0, 0.01]}}}, "runs_below": "They are those on the slab with its adsorbate, and any that ran out of memory. The references' had like inputs, and are left out with their warnings. The first steps were stopped after six on purpose, which the DFT code can call a failure.", "run_times": ["search for poses with the learned potential PET-MAD-S 1.6.0 and D3 (123 atoms): 881 s on 16 vCPUs (AMD EPYC).", "r²SCAN+rVV10 first steps from several poses in the DFT code, 3 runs (123 atoms): 235 to 357 s each on 8 vCPUs (AMD EPYC, Intel Xeon).", "r²SCAN+rVV10 relaxation, 4 runs (123 atoms): 55 to 98 s each on 8 vCPUs (AMD EPYC, Intel Xeon).", "r²SCAN+rVV10 forces at displaced structures, for vibrations, in the DFT code (123 atoms): 1,232 s on 8 vCPUs (Intel Xeon).", "r²SCAN+rVV10 single point, 3 runs (123 atoms): 104 to 199 s each on 8 vCPUs (AMD EPYC).", "rev-vdW-DF2 and RPBE single points (123 atoms): 71 s on 8 vCPUs (Intel Xeon).", "HSE06 single point (123 atoms): 1,465 s on 8 vCPUs (Intel Xeon).", "ωB97M-V single point (123 atoms): 1,690 s on 8 vCPUs (Intel Xeon)."]}